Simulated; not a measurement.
{"formula": "Ni3Pt3Ga2", "space_group": "Pmmm", "property": "plasma frequency and Fermi velocity", "method": {"name": "r²SCAN", "program": "The DFT code and BoltzTraP2 26.3.1", "known_error": "In our tests on 28 metals, its plasma frequencies missed the measured ones by 13% in the median and were mostly too high, most of all in the magnets Fe and FeSn, at 1.7 and 2.6 times the measured."}, "notes": ["BoltzTraP2 interpolated the bands from 810 irreducible k-points. The sums over the Fermi surface are at 300 K, without spin–orbit coupling. The plasma frequency is Drude's, unscreened. All electrons are taken to have one mean free path λ, which isn't calculated. Correlations that make electrons heavier are left out.", "These are the figures of the magnetic order that is given, and can change much with that order.", "The remaining notes are on the crystal's structure and ground state.", "r²SCAN can give a metal moments that are too large, or that the real one lacks, and can choose the wrong order."], "caution": "The crystal's structure or ground state is in some doubt; see the notes after the results.", "values": {"plasma_frequency_eV": 3.81, "rms_fermi_velocity_1e5_m_per_s": 4.06, "resistivity_times_mean_free_path_1e-16_ohm_m2": 14.9, "lowest_plasma_frequency_eV": 3.61, "highest_plasma_frequency_eV": 4.08, "resistivity_times_mean_free_path_along_best_axis_1e-16_ohm_m2": 13.9, "resistivity_times_mean_free_path_along_worst_axis_1e-16_ohm_m2": 15.6, "spin_polarisation_of_current_percent": 2}, "structure": {"cell": {"a": 3.807, "b": 3.834, "c": 7.218}, "sites": [["Ni", "1a", 0, 0, 0], ["Ni", "2s", 0.5, 0, 0.2433], ["Pt", "1c", 0, 0, 0.5], ["Pt", "1f", 0.5, 0.5, 0], ["Pt", "1h", 0.5, 0.5, 0.5], ["Ga", "2r", 0, 0.5, 0.2438]], "relaxed_in": "r²SCAN", "starting_structure": "a calculated one from the Alexandria database"}, "ground_state": {"method": "r²SCAN", "program": "dft", "energy_above_hull_meV_per_atom": 14, "magnetic_order": "ferromagnetic", "kind_of_order_is_decided_in_this_method": false}, "notes_on_the_results": {"notes": ["The plasma frequency is 4.08 eV along c, 3.72 along a and 3.61 along b, with a root mean square of 3.81.", "The resistivity times λ is 13.9 × 10⁻¹⁶ Ω m² along c, 15.4 along a and 15.6 along b, with a harmonic mean of 14.9.", "The mean plasma frequency is 2.72 eV for the majority spin and 2.67 eV for the minority spin, which add in squares. In these sums the two spins have 0.11 and 0.33 states per eV and atom, with root-mean-square velocities of 5.80 and 3.28 × 10⁵ m/s. With one relaxation time, the current's spin polarisation is 2%, in favour of the majority spin.", "The remaining notes are on the crystal's structure and ground state.", "The magnetic order is undecided, since the lowest states are too close to rank with confidence."]}, "run_times": {"this_property": ["r²SCAN single point with band energies, 6 runs (8 atoms, 924 k-points, spin-polarised): from 16 s to 24 s (both of those: bands at 320 k-points) on 16 vCPUs (AMD EPYC), summing to 2.1 min.", "BoltzTraP2, band interpolation and Boltzmann transport, 3 runs (8 atoms, 14 bands): from 9 s (135 irreducible k-points) to 12 s (810 irreducible k-points) on 4 vCPUs (AMD EPYC), summing to 33 s.", "Together these used 35 vCPU-minutes."]}}